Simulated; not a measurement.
{"formula": "BiMn2SnO6", "space_group": "P1", "property": "relaxed structure and formation energy", "method": {"name": "r²SCAN+U (U = 1.7 eV on Mn)", "program": "dft", "known_error": "On oxides and halides with a U in our tests, it missed measured formation enthalpies by 0.03 eV per atom and volumes by 1% on average. Its competing phases and elements may have used one too. Put on one zero, their energies agreed within 0.13 meV per atom in nine of ten, but about one magnetic run in fifty ended in another state."}, "notes": ["A learned potential took the relaxation's first steps, and DFT finished it. No distortion of lower symmetry was looked for, except any that an order of spins or orbitals brings, so the crystal may be unstable against one.", "The values with spin–orbit coupling rest on a further run, with no atom moved and the spins started along c. All the others leave it out. In our tests on four compounds of Pb, formation energies lay 0.12 eV per atom below measured enthalpies on average without the coupling, and 0.03 below with it.", "The hull is built from a list of measured and predicted phases of these elements, in the same method. Most of those were relaxed by a learned potential and then loosely by DFT, which in a few left the potential's cell as it was.", "The energies of the metals with a U, and of O₂, F₂ and Cl₂, each have a shift that is fitted to measured formation enthalpies.", "A label such as Mn1 counts that element's sites, in the structure's order.", "Our list of phases has no other structure of this formula, so none was compared.", "Its gap is called direct or indirect in the zone of the magnetic cell, which is twice as large as the crystal's primitive cell and folds its bands.", "In our tests on oxides, the gap in r²SCAN with a U missed measured ones by 0.5 eV on average, and was about as often too wide as too narrow.", "r²SCAN+U can choose the wrong magnetic order, or give one to a crystal that really has none."], "caution": "Some of these results are doubtful; see the notes after them.", "values": {"formation_energy_eV_per_atom": -1.788, "energy_above_hull_meV_per_atom": 84, "band_gap_eV": 1.44, "gap_is_direct": false, "least_direct_gap_eV": 1.47, "density_g_per_cm3": 7.03, "volume_Å3_per_atom": 12.61, "magnetic_order": "antiferromagnetic", "kind_of_order_is_decided_in_this_method": true, "net_moment_μB_per_formula_unit": 0.0, "formation_energy_with_spin_orbit_eV_per_atom": -1.736, "band_gap_with_spin_orbit_eV": 1.4, "dimensions_of_bonding": 3, "is_polar": true, "nearest_neighbours_Å": {"Mn–O": 1.91, "Sn–O": 2.03, "Bi–O": 2.24}, "neighbours": {"Bi": "6 O at 2.24 to 2.59 Å [BiO₆ octahedron, uneven bonds, angles 66 to 112°]", "Mn1": "6 O at 1.91 to 2.35 Å [MnO₆ octahedron, uneven bonds, angles 80 to 99°]", "Mn2": "6 O at 2.08 to 2.46 Å [MnO₆ octahedron, uneven bonds, angles 71 to 105°]", "Sn": "6 O at 2.03 to 2.15 Å [SnO₆ octahedron, angles 77 to 105°]", "O1 and O3": "2 Mn at 2.00 to 2.15 Å, 1 Sn at 2.08 to 2.10 Å and 1 Bi at 2.51 to 2.59 Å", "O2, O5 and O6": "2 Mn (1 at 1.91 to 2.08 and 1 at 2.35 to 2.46 Å), 1 Sn at 2.03 to 2.15 Å and 1 Bi at 2.28 to 2.37 Å", "O4": "1 Sn at 2.09 Å, 2 Mn at 2.16 and 2.25 Å and 1 Bi at 2.24 Å"}, "shortest_distances_of_other_pairs_Å": {"Mn–Sn": 3.1, "Bi–Mn": 3.15, "Mn–Mn": 3.73, "Bi–Sn": 3.78}, "lowest_mixture_of_other_formulas": [{"formula": "Bi2Sn2O7", "space_group": "Cc", "share_of_atoms": 0.508, "formation_energy_eV_per_atom": -1.728, "structure_is_from": "OQMD"}, {"formula": "Mn3O4", "space_group": "I4_1/amd", "share_of_atoms": 0.431, "formation_energy_eV_per_atom": -2.061}, {"formula": "Mn2SnO4", "space_group": "Imma", "share_of_atoms": 0.054, "formation_energy_eV_per_atom": -1.989, "structure_is_from": "the Materials Project"}, {"formula": "Bi", "share_of_atoms": 0.008}], "energy_above_that_mixture_meV_per_atom": 84}, "structure": {"cell": {"a": 5.32, "b": 5.429, "c": 5.789, "alpha": 62.41, "beta": 64.75, "gamma": 62.03}, "sites": [["Bi", "1a", 0, 0, 0], ["Mn", "1a", 0.2244, 0.1945, 0.365], ["Mn", "1a", 0.7335, 0.7233, 0.8119], ["Sn", "1a", 0.5241, 0.5103, 0.4439], ["O", "1a", 0.1409, 0.8136, 0.6074], ["O", "1a", 0.3429, 0.5351, 0.1721], ["O", "1a", 0.4327, 0.1198, 0.6206], ["O", "1a", 0.5811, 0.9032, 0.148], ["O", "1a", 0.7955, 0.4144, 0.6586], ["O", "1a", 0.9309, 0.3362, 0.1726]], "relaxed_in": "r²SCAN+U (U = 1.7 eV on Mn)", "before_relaxation": {"source": "a calculated one from the Alexandria database", "space_group": "P1", "cell": {"a": 5.401, "b": 5.494, "c": 5.866, "alpha": 62.33, "beta": 64.43, "gamma": 61.81}, "sites": [["Bi", "1a", 0, 0, 0], ["Mn", "1a", 0.2203, 0.1977, 0.3687], ["Mn", "1a", 0.7289, 0.7222, 0.8211], ["Sn", "1a", 0.5213, 0.5121, 0.4493], ["O", "1a", 0.1361, 0.8155, 0.6162], ["O", "1a", 0.3402, 0.5424, 0.1741], ["O", "1a", 0.4285, 0.1211, 0.6262], ["O", "1a", 0.5784, 0.9057, 0.1523], ["O", "1a", 0.7965, 0.4173, 0.6587], ["O", "1a", 0.9288, 0.3368, 0.1739]]}}, "notes_on_the_results": {"notes": ["Through its 6 O, Bi shares a face with 1 Mn, edges with 3 Mn, and corners with 3 Mn and 6 Sn. Through its 6 O, Mn1 shares a face with 1 Bi, edges with 3 Sn, and corners with 3 Bi and 6 Mn (Mn–O–Mn 128 to 146°). Through its 6 O, Mn2 shares a face with 1 Sn, edges with 3 Bi, and corners with 6 Mn (Mn–O–Mn 128 to 146°) and 3 Sn. Through its 6 O, Sn shares a face with 1 Mn, edges with 3 Mn, and corners with 6 Bi and 3 Mn.", "The formation energy is relative to rhombohedral Bi, Mn's fitted energy, grey Sn and O₂'s fitted energy.", "Occupations of the d shells' natural orbitals, out of 1 for each spin, with U = 1.7 eV on Mn: Mn1, majority 1.00 × 2, 0.99, 0.98, 0.50 and minority 0.23, 0.14, 0.07, 0.06 × 2; Mn2, majority 1.00 × 2, 0.99, 0.98 × 2 and minority 0.10, 0.08, 0.04, 0.03 × 2.", "The electrons with a U may settle in several states, and this is the lowest that a search found in this cell."]}, "run_times": {"relaxation_and_ground_state": ["The learned potential PET-OMat, first guess at the structure, which DFT may not use (10 atoms): 9 s on 4 vCPUs (AMD EPYC).", "r²SCAN+U single point, 4 runs (spin-polarised): from 16 s to 25 s (both of those: 20 atoms, 24 k-points, light settings) on 4 vCPUs, summing to 86 s.", "r²SCAN+U single point, 25 runs (spin-polarised): from 10 s (20 atoms, 72 k-points, light settings) to 44 s (20 atoms, 196 k-points) on 16 vCPUs (AMD EPYC), summing to 7.9 min.", "r²SCAN+U search for the lowest filling of the orbitals, 2 runs (spin-polarised, light settings): 15 s (20 atoms, 12 k-points) and 25 s (10 atoms, 3×3×3 k-mesh) on 4 vCPUs (AMD EPYC).", "r²SCAN+U relaxation, 2 runs (10 atoms, spin-polarised, 7 steps): 21 s (80 k-points) and 34 s (168 k-points) on 16 vCPUs (AMD EPYC).", "r²SCAN+U single point with band energies, 3 runs (20 atoms, spin-polarised): from 17 s (24 k-points, bands at 14 k-points) to 75 s (196 k-points, bands at 156 k-points) on 16 vCPUs (AMD EPYC), summing to 2.5 min.", "r²SCAN+U+SOC single point with band energies (20 atoms, 24 k-points, bands at 14 k-points): 92 s on 16 vCPUs (AMD EPYC).", "Together these used 3.6 vCPU-hours."]}}